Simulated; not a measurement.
{"formula": "C2H6OSe", "space_group": "P-1", "property": "orbital make-up of the electronic states", "method": {"name": "r²SCAN+rVV10, with Löwdin's projections of the states", "program": "our DFT code", "known_error": "In our tests on 61 crystals, our DFT code and VASP agreed within 0.05 eV on a centre and 1 point on a share nine times in ten, but another choice of orbitals often changes a share by 10 to 60% of itself, and typically moves a centre by 0.1 eV, or by 0.3 for an early metal's d and 0.7 for a metal's p."}, "notes": ["Our DFT code projects the states on free atoms' orbitals, made orthogonal by Löwdin's method, and our own script averages over energy, so counts and shares are approximate.", "A shell's centre is the mean energy of the middle 80% of its filled states, over all its element's atoms, and its marks are the means around their 10% and 90% points. Its count includes its share of the bonds, so a formally empty shell has one too.", "What a shell has below the lowest energy that is counted, as in the 2s bands of N, O and F, is left out, so its count can be short.", "Energies are from the valence-band top, and states are counted down to −12 eV. A shell may have gaps between its marks, so its centre is a mean and needn't be a level. Weight in a distant band can pull a mark far out, and the centre too.", "The shares of the highest filled and the lowest empty state are means over any states that are degenerate with them. Those within 0.3 eV can differ, since a flatter band nearby can outweigh that state.", "The rest of the states lies in shells that aren't named, such as most elements' outer s, or in no orbital, as between the atoms.", "These states are calculated without spin–orbit coupling, which would split Se 4p.", "The remaining notes are on the crystal's structure and ground state.", "In a crystal of molecules, the gap in r²SCAN+rVV10 was typically 35 to 45% narrower than by G₀W₀ in our tests."], "values": {"filled_shells": {"C 2p": {"electrons_per_atom": 3.4, "centre_eV": -4.94, "lower_mark_eV": -6.6, "upper_mark_eV": -2.4}, "H 1s": {"electrons_per_atom": 0.6, "centre_eV": -5.25, "lower_mark_eV": -8.4, "upper_mark_eV": -3.5}, "O 2p": {"electrons_per_atom": 4.9, "centre_eV": -1.83, "lower_mark_eV": -5.0, "upper_mark_eV": -0.2}, "Se 4p": {"electrons_per_atom": 2.7, "centre_eV": -3.99, "lower_mark_eV": -6.0, "upper_mark_eV": -1.5}}, "shares_within_0.3_eV_of_the_valence_band_top_percent": {"O 2p": 62, "Se 4p": 15, "C 2p": 14, "H 1s": 2, "the rest": 8}, "shares_within_0.3_eV_of_the_conduction_band_bottom_percent": {"Se 4p": 41, "O 2p": 13, "H 1s": 10, "C 2p": 9, "the rest": 27}, "shares_of_the_highest_filled_state_percent": {"O 2p": 61, "Se 4p": 16, "C 2p": 14, "H 1s": 2, "the rest": 8}, "shares_of_the_lowest_empty_state_percent": {"Se 4p": 41, "O 2p": 14, "H 1s": 11, "C 2p": 7, "the rest": 28}}, "structure": {"cell": {"a": 4.934, "b": 5.914, "c": 6.817, "alpha": 107.62, "beta": 89.86, "gamma": 95.22}, "sites": [["C", "2i", 0.189, 0.2569, 0.0083], ["C", "2i", 0.2034, 0.3532, 0.6196], ["H", "2i", -0.032, 0.2562, 0.0056], ["H", "2i", -0.0147, 0.3667, 0.6348], ["H", "2i", 0.2556, 0.1501, 0.1015], ["H", "2i", 0.2605, 0.2989, 0.4591], ["H", "2i", 0.3231, 0.5151, 0.7097], ["H", "2i", 0.2875, 0.4384, 0.0573], ["O", "2i", 0.3714, 0.8727, 0.2581], ["Se", "2i", 0.2864, 0.0971, 0.7267]], "relaxed_in": "r²SCAN+rVV10", "starting_structure": "a measured one from the Crystallography Open Database"}, "ground_state": {"method": "r²SCAN+rVV10", "program": "our DFT code", "energy_above_hull_meV_per_atom": 243, "magnetic_order": "none"}, "notes_on_the_results": {"notes": ["The remaining notes are on the crystal's structure and ground state.", "Its volume ends 6% smaller than in the measured structure from which it began. The calculation leaves out thermal and zero-point expansion."]}, "run_times": {"this_property": ["Our DFT code, r²SCAN+rVV10 single point with density of states (20 atoms, 100 k-points, 990-point k-mesh for the density of states): 38 s on 16 vCPUs (Intel Xeon)."]}}